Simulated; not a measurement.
{"formula": "NiV3O8", "space_group": "P1", "property": "dielectric response", "method": {"name": "r²SCAN+U (U = 2.4 eV on Ni and 1 eV on V) finite displacements for the vibrations and the Born charges, by forces and Berry phases, and HSE06 perturbation theory for the electronic permittivity, at 0 K, in its magnetic order", "program": "dft", "known_error": "In our tests of this method on magnetic insulators in which HSE06 gave a value, most of them with a U, the electronic permittivity was typically 5% from the measured one (12 crystals, whose mean errors reached 10%), and the static one typically 7% (15, many measured at room temperature, whose mean errors reached 21%)."}, "notes": ["Perturbation theory here doesn't take r²SCAN with spin, so the electronic permittivity is HSE06's, on the same structure.", "The indices and the reflectance, at normal incidence, hold well below the gap and above the vibrations, and the polarisability is by Clausius and Mossotti's relation. A single permittivity is a mean over directions, and the single index and the reflectance follow from the mean electronic permittivity. The principal indices are listed lowest first, and the birefringence is their spread.", "Tensors have x along a and y in the plane of a and b, and a Born tensor is that of the atom at its site's listed position, with a row for each direction of the field. An element's sites are numbered in the structure's order.", "The listed frequencies are harmonic, at Γ and transverse, with each degenerate set given once. Stability away from Γ wasn't calculated.", "The static permittivity is for a cell that keeps its shape, so it leaves out any part from a piezoelectric strain.", "The remaining notes are on the crystal's structure and ground state.", "In our tests on oxides, the gap in r²SCAN with a U missed measured ones by 0.5 eV on average, and was about as often too wide as too narrow.", "r²SCAN+U can choose the wrong magnetic order, or give one to a crystal that really has none."], "caution": "Some of these results are doubtful; see the notes after them.", "values": {"static_permittivity": 27.1, "electronic_permittivity": 5.62, "ionic_permittivity": 21.5, "refractive_index": 2.37, "principal_refractive_indices": [2.226, 2.348, 2.526], "birefringence": 0.3, "reflectance_below_the_gap": 0.165, "electronic_polarisability_Å3_per_formula_unit": 19.8, "static_permittivity_tensor": [[30.7, 5.6, -0.6], [5.6, 17.3, -5.4], [-0.6, -5.4, 33.3]], "electronic_permittivity_tensor": [[5.19, 0.34, 0.05], [0.34, 5.83, -0.52], [0.05, -0.52, 5.82]], "born_charges_e": [{"site": "Ni", "mean": 2.28, "tensor": [[2.09, 0.45, 0.02], [0.07, 2.42, 0], [-0.03, -0.14, 2.33]]}, {"site": "V1", "mean": 5.58, "tensor": [[5.0, 0.14, 0.17], [0, 4.55, 0.11], [0.03, -0.54, 7.18]]}, {"site": "V2", "mean": 6.0, "tensor": [[5.77, 0.66, 0.24], [1.33, 5.26, -1.2], [0.29, -0.25, 6.96]]}, {"site": "V3", "mean": 5.05, "tensor": [[5.92, 0.17, -0.07], [0.61, 4.99, -1.39], [0.03, -1.23, 4.23]]}, {"site": "O1", "mean": -2.79, "tensor": [[-4.32, -0.05, -0.03], [-0.1, -2.44, -0.15], [0, -0.05, -1.6]]}, {"site": "O2", "mean": -2.31, "tensor": [[-4.51, -0.67, -0.05], [-1.03, -1.3, 0.07], [-0.06, -0.12, -1.12]]}, {"site": "O3", "mean": -2.85, "tensor": [[-4.5, -0.25, -0.03], [-0.34, -3.32, 0.16], [-0.06, 0.46, -0.75]]}, {"site": "O4", "mean": -2.6, "tensor": [[-2.11, 0.03, -0.06], [0.07, -2.79, -0.46], [0.07, -0.56, -2.9]]}, {"site": "O5", "mean": -3.06, "tensor": [[-0.97, 0.07, -0.4], [0.06, -0.84, 0.46], [-0.47, 0.63, -7.38]]}, {"site": "O6", "mean": -1.8, "tensor": [[-0.68, -0.01, 0.08], [-0.15, -2.49, 0.96], [0.11, 0.72, -2.22]]}, {"site": "O7", "mean": -2.09, "tensor": [[-0.85, -0.51, 0.12], [-0.48, -3.36, 1.08], [0.13, 0.97, -2.05]]}, {"site": "O8", "mean": -1.41, "tensor": [[-0.84, -0.03, 0.01], [-0.03, -0.69, 0.36], [-0.05, 0.11, -2.69]]}], "infrared_active_frequencies_cm-1": [100, 153, 174, 183, 189, 204, 229, 247, 255, 269, 275, 289, 301, 306, 334, 345, 368, 381, 394, 422, 437, 449, 477, 487, 505, 537, 565, 627, 731, 748, 756, 863, 1003], "permittivity_that_each_adds": [4.83, 0.94, 0.24, 0.34, 0.59, 0.26, 3.23, 1.68, 0.84, 0.83, 0.08, 0.85, 0.12, 0.31, 0.64, 0.42, 0.53, 0.33, 0.18, 0.48, 1.19, 0.44, 0.01, 0.37, 0.07, 0.42, 0.16, 0.01, 0.37, 0.24, 0.31, 0.1, 0.08], "other_optical_frequencies_cm-1": [], "highest_polar_longitudinal_frequency_cm-1": 1049}, "structure": {"cell": {"a": 3.796, "b": 6.261, "c": 6.298, "alpha": 74.3, "beta": 89.87, "gamma": 72.44}, "sites": [["Ni", "1a", 0, 0, 0], ["V", "1a", 0.5795, 0.828, 0.396], ["V", "1a", 0.7534, 0.6079, 0.9815], ["V", "1a", 0.8797, 0.2129, 0.4138], ["O", "1a", 0.0441, 0.9005, 0.3517], ["O", "1a", 0.1702, 0.6491, 0.9855], ["O", "1a", 0.4182, 0.1525, 0.3794], ["O", "1a", 0.5441, 0.9052, 0.0588], ["O", "1a", 0.6432, 0.7034, 0.6805], ["O", "1a", 0.7376, 0.5183, 0.3314], ["O", "1a", 0.8484, 0.3159, 0.0434], ["O", "1a", 0.9219, 0.142, 0.6801]], "relaxed_in": "r²SCAN+U (U = 2.4 eV on Ni and 1 eV on V)", "starting_structure": "a calculated one from the Alexandria database"}, "ground_state": {"method": "r²SCAN+U", "program": "dft", "energy_above_hull_meV_per_atom": 51, "magnetic_order": "ferromagnetic", "kind_of_order_is_decided_in_this_method": false}, "notes_on_the_results": {"notes": ["Of the 21.5 that the ions add to the mean permittivity, 4.83 comes from the vibration at 100 cm⁻¹ (kinetic energy 82% V) and 3.23 from that at 229 cm⁻¹ (82% O and 16% V). The polar vibrations' mean frequency, weighted by what each adds and taken over inverse squares, is 172 cm⁻¹.", "The lowest optical vibration's kinetic energy is 82% V, and the highest one's 80% O and 20% V.", "Where the gap without exact exchange is narrow or closed, as it is here, HSE06's electronic permittivity can be far off.", "For comparison, the crystal was relaxed again and calculated wholly in PBEsol, with a U of 6.2 eV on Ni and 2.4 eV on V. Its volume there is 0.1% smaller. That gives a mean electronic permittivity of 7.20 and a static one of 28.5, with the lowest vibration at 98 cm⁻¹. That relaxation, and any run in PBEsol with phonons or Berry phases, count in this record's times, but not in its values.", "The remaining notes are on the crystal's structure and ground state.", "The crystal's relaxation began in space group Cm with 12 atoms in the primitive cell, and didn't keep that symmetry.", "The magnetic order is undecided, since the lowest states are too close to rank with confidence."]}, "run_times": {"this_property": ["r²SCAN+U finite-difference Γ-point phonons with their ground state (12 atoms, 160 k-points, spin-polarised): 37 min on 16 vCPUs (AMD EPYC).", "r²SCAN+U single point with Berry-phase polarisation, 73 runs (12 atoms, 360 k-points, spin-polarised): 90 s to 4.3 min each on 16 vCPUs, summing to 2.5 h.", "HSE06 single point (12 atoms, 72 k-points, spin-polarised): 6.8 min on 16 vCPUs (AMD EPYC).", "HSE06 DFPT permittivity and Born charges with their ground state (12 atoms, 72 k-points, 288-point k-mesh for the field's response in a reduced basis, 480-point k-mesh for the sum of the electric susceptibility, 16-point k-mesh for the exact exchange in that response, spin-polarised): 74 min on 32 vCPUs (AMD EPYC).", "PBEsol+U single point, 5 runs (spin-polarised): from 17 s (24 atoms, 40 k-points) to 63 s (24 atoms, 144 k-points) on 16 vCPUs, summing to 3.0 min.", "PBEsol+U single point, 2 runs (24 atoms, 18 k-points, spin-polarised, light settings): 19 to 23 s each on 4 vCPUs (AMD EPYC).", "PBEsol+U search for the lowest filling of the orbitals, 2 runs (24 atoms, 12 k-points, spin-polarised, light settings): 28 to 98 s each on 4 vCPUs (AMD EPYC).", "PBEsol+U relaxation (24 atoms, 80 k-points, spin-polarised, 7 steps): 1.8 min on 16 vCPUs (Intel Xeon).", "PBEsol+U single point with band energies, 2 runs (12 atoms, 300 k-points, spin-polarised): 25 s (bands at 82 k-points) and 49 s (bands at 492 k-points) on 16 vCPUs (AMD EPYC).", "PBEsol+U DFPT Γ-point phonons, permittivity and Born charges with their ground state (12 atoms, 160 k-points, 192-point k-mesh for the field's response in a reduced basis, 576-point k-mesh for the sum of the electric susceptibility, spin-polarised): 35 min on 16 vCPUs (AMD EPYC).", "Together these used 103 vCPU-hours."]}}